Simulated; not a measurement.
{"formula": "Sr2CaInN", "space_group": "P4/mmm", "property": "orbital make-up of the electronic states", "method": {"name": "r²SCAN+rVV10, with Löwdin's projections of the states", "program": "our DFT code", "known_error": "In our tests on 61 crystals, our DFT code and VASP agreed within 0.05 eV on a centre and 1 point on a share nine times in ten, but another choice of orbitals often changes a share by 10 to 60% of itself, and typically moves a centre by 0.1 eV, or by 0.3 for an early metal's d and 0.7 for a metal's p."}, "notes": ["Our DFT code projects the states on free atoms' orbitals, made orthogonal by Löwdin's method, and our own script averages over energy, so counts and shares are approximate.", "A shell's centre is the mean energy of the middle 80% of its filled states, over all its element's atoms, and its marks are the means around their 10% and 90% points. Its count includes its share of the bonds, so a formally empty shell has one too.", "What a shell has below the lowest energy that is counted, as in the 2s bands of N, O and F, is left out, so its count can be short.", "Energies are from the Fermi level, and states are counted down to −12 eV, or −17 for In 5s. A shell may have gaps between its marks, so its centre is a mean and needn't be a level. Weight in a distant band can pull a mark far out, and the centre too.", "Densities of states are of both spins, and are converged to about 5%, except beside narrow peaks and in dips. Those at the Fermi level are averaged over about 0.1 eV, so beside a steep edge they take in its tail.", "The rest of the states lies in shells that aren't named, such as most elements' outer s, or in no orbital, as between the atoms. Most metals' empty p shells aren't projected on, so their neighbours' counts and shares take in part of that weight.", "The empty d shells of Sr and Ca are projected on for the shares, and not for the counts.", "The d shells of Sr and Ca are wide enough to take in part of the neighbours' states, so their weight at the Fermi level can be too high.", "These states are calculated without spin–orbit coupling, which would split In 5p.", "The remaining notes are on the crystal's structure and ground state.", "r²SCAN+rVV10 can give a metal moments that are too large, or that the real one lacks, and can choose the wrong order."], "values": {"filled_shells": {"In 5s": {"electrons_per_atom": 1.6, "centre_eV": -4.99, "lower_mark_eV": -5.7, "upper_mark_eV": -3.7}, "In 5p": {"electrons_per_atom": 3.1, "centre_eV": -0.75, "lower_mark_eV": -1.9, "upper_mark_eV": -0.1}, "N 2p": {"electrons_per_atom": 4.9, "centre_eV": -1.23, "lower_mark_eV": -2.1, "upper_mark_eV": -0.6}}, "states_at_the_fermi_level_per_eV_per_atom": 0.46, "mean_states_per_eV_per_atom_in_ranges_from_the_fermi_level": {"−1.5 to 0 eV": 0.88, "−0.3 to 0 eV": 0.8, "0 to 0.3 eV": 0.34, "0 to 1.5 eV": 0.27}, "shares_at_the_fermi_level_percent": {"In 5p": 47, "Sr 4d": 30, "Ca 3d": 9, "N 2p": 9, "In 5s": 1, "the rest": 4}, "states_at_the_fermi_level_per_eV_per_atom_of_its_element": {"Sr 4d": 0.35, "Ca 3d": 0.21, "In 5s": 0.012, "In 5p": 1.09, "N 2p": 0.2}}, "structure": {"cell": {"a": 5.301, "c": 4.85}, "sites": [["Sr", "2e", 0, 0.5, 0.5], ["Ca", "1a", 0, 0, 0], ["In", "1c", 0.5, 0.5, 0], ["N", "1b", 0, 0, 0.5]], "relaxed_in": "r²SCAN+rVV10", "starting_structure": "a calculated one from the Alexandria database"}, "ground_state": {"method": "r²SCAN+rVV10", "program": "our DFT code", "energy_above_hull_meV_per_atom": 61, "magnetic_order": "antiferromagnetic"}, "notes_on_the_results": {"notes": ["Within 1.5 eV of the Fermi level the density of states, per eV and atom and averaged over about 0.1 eV, is highest (1.90) at −0.70 eV. It stays above half of that from −0.93 to −0.58 eV. Within 1.5 eV of the Fermi level it is lowest (0.025) at +1.30 eV."]}, "run_times": {"this_property": ["Our DFT code, r²SCAN+rVV10 single point with density of states, 2 runs (10 atoms, 196 k-points, 1,183-point k-mesh for the density of states, spin-polarised): 31 to 36 s each on 16 vCPUs (AMD EPYC).", "Of these, the runs added for the analysis of the shells (methods run: r²SCAN+rVV10) used 9.6 vCPU-minutes.", "Of these, the runs added for the analysis of the Fermi level (methods run: r²SCAN+rVV10) used 8.3 vCPU-minutes.", "A calculation may also rest on runs that weren't added for it."]}}